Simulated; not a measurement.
{"formula": "GdNi5Si3", "space_group": "Pnma", "property": "orbital make-up of the electronic states", "method": {"name": "r²SCAN, with Löwdin's projections of the states", "program": "our DFT code", "known_error": "In our tests on 61 crystals, our DFT code and VASP agreed within 0.05 eV on a centre and 1 point on a share nine times in ten, but another choice of orbitals often changes a share by 10 to 60% of itself, and typically moves a centre by 0.1 eV, or by 0.3 for an early metal's d and 0.7 for a metal's p."}, "notes": ["Our DFT code projects the states on free atoms' orbitals, made orthogonal by Löwdin's method, and our own script averages over energy, so counts and shares are approximate.", "A shell's centre is the mean energy of the middle 80% of its filled states, over all its element's atoms, and its marks are the means around their 10% and 90% points. Its count includes its share of the bonds, so a formally empty shell has one too.", "r²SCAN puts Gd's filled 4f states about 3 eV too high, and its empty ones too low.", "Energies are from the Fermi level, and states are counted down to −12 eV, or −17 for Gd 5d and Si 3p. A shell may have gaps between its marks, so its centre is a mean and needn't be a level. Weight in a distant band can pull a mark far out, and the centre too.", "Densities of states are of both spins, and are converged to about 5%, except beside narrow peaks and in dips. Those at the Fermi level are averaged over about 0.1 eV, so beside a steep edge they take in its tail.", "The rest of the states lies in shells that aren't named, such as most elements' outer s, or in no orbital, as between the atoms. Most metals' empty p shells aren't projected on, so their neighbours' counts and shares take in part of that weight.", "The d shell of Gd is wide enough to take in part of the neighbours' states, so its weight in the filled states and at the Fermi level can be too high.", "These states are calculated without spin–orbit coupling, which would split Gd 4f.", "The remaining notes are on the crystal's structure and ground state.", "r²SCAN can choose the wrong magnetic order in a metal."], "caution": "The crystal's structure or ground state is in some doubt; see the notes after the results.", "values": {"filled_shells": {"Gd 5d": {"electrons_per_atom": 2.5, "centre_eV": -3.16, "lower_mark_eV": -8.1, "upper_mark_eV": -0.5}, "Gd 4f": {"electrons_per_atom": 7.1, "centre_eV": -4.73, "lower_mark_eV": -4.9, "upper_mark_eV": -4.5}, "Ni 3d": {"electrons_per_atom": 8.9, "centre_eV": -2.35, "lower_mark_eV": -4.1, "upper_mark_eV": -1.1}, "Si 3p": {"electrons_per_atom": 3.1, "centre_eV": -4.11, "lower_mark_eV": -6.7, "upper_mark_eV": -1.2}}, "states_at_the_fermi_level_per_eV_per_atom": 0.46, "mean_states_per_eV_per_atom_in_ranges_from_the_fermi_level": {"−1.5 to 0 eV": 0.82, "−0.3 to 0 eV": 0.5, "0 to 0.3 eV": 0.48, "0 to 1.5 eV": 0.39}, "shares_at_the_fermi_level_percent": {"Ni 3d": 56, "Si 3p": 22, "Gd 5d": 13, "Gd 4f": 1, "the rest": 9}, "states_at_the_fermi_level_per_eV_per_atom_of_its_element": {"Gd 5d": 0.55, "Gd 4f": 0.023, "Ni 3d": 0.46, "Si 3p": 0.3}}, "structure": {"cell": {"a": 18.652, "b": 3.78, "c": 6.581}, "sites": [["Gd", "4c", 0.1436, 0.25, 0.1233], ["Ni", "4c", 0.0157, 0.25, 0.3872], ["Ni", "4c", 0.1152, 0.25, 0.6448], ["Ni", "4c", 0.293, 0.25, 0.9306], ["Ni", "4c", 0.3009, 0.25, 0.3132], ["Ni", "4c", 0.4946, 0.25, 0.6359], ["Si", "4c", 0.2368, 0.25, 0.6211], ["Si", "4c", 0.4138, 0.25, 0.9236], ["Si", "4c", 0.427, 0.25, 0.3423]], "relaxed_in": "r²SCAN", "starting_structure": "a calculated one from the Open Quantum Materials Database"}, "ground_state": {"method": "r²SCAN", "program": "our DFT code", "energy_above_hull_meV_per_atom": 0, "magnetic_order": "antiferromagnetic", "kind_of_order_is_decided_in_this_method": false}, "notes_on_the_results": {"notes": ["Within 1.5 eV of the Fermi level the density of states, per eV and atom and averaged over about 0.1 eV, is highest (2.12) at the lower end of that range. Within 1.5 eV of the Fermi level it is lowest (0.24) at the upper end of that range.", "The remaining notes are on the crystal's structure and ground state.", "The magnetic order is undecided, since the lowest states are too close to rank with confidence."]}, "run_times": {"this_property": ["Our DFT code, r²SCAN single point with density of states (36 atoms, 162 k-points, 680-point k-mesh for the density of states, spin-polarised): 16 min on 16 vCPUs (AMD EPYC)."]}}